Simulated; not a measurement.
{"fragment": "Ru(CH3C(CH)CHC(CH2)CH3)(EtCp)", "formula": "RuC14H19", "abbreviations": {"EtCp": "ethylcyclopentadienyl, C7H9"}, "face": "Ru(0001)", "about": "Part of a network of reactions for the thermal atomic layer deposition of Ru on itself. The slab was cut from the crystal at rev-vdW-DF2's lattice (a = 2.711, c = 4.276 Å), and is 6.4 Å thick, with its lowest 50% of atoms held. In rev-vdW-DF2's tests of this slab with Cl, CO and an adatom, a finer k-mesh than the energies' moved an energy of adsorption by up to 0.01 eV (0.5%), a wider cell (where the site was the same) by 0.01 eV (0.6%), and more held layers by 0.07 eV (3.3%), where the percentages are of those energies' mean size.", "method": "Plane-wave PAW DFT. rev-vdW-DF2 made the structures and vibrations, from starts that learned potentials proposed, and r²SCAN+rVV10, optB88-vdW and RPBE are single points on those structures. optB88-vdW is close kin to rev-vdW-DF2, so their agreement shows little, and RPBE has no dispersion, so it binds large fragments too weakly. A star marks what is adsorbed. Each fragment is alone in its cell on a clean face, where a film that grows is crowded and rough. Energies are electronic, with no zero-point energy unless they say so. The slab is Ru100, with its lowest 50 atoms held, in a cell of 1.59 nm² by 25 Å, with a dipole correction. Its k-mesh is 2×2 shifted for structures and 3×3 shifted for energies, which are extrapolated from a Gaussian smearing of 0.2 eV. Each energy had a search for lower electronic states. rev-vdW-DF2's also tested for a magnet, and the other methods have spin only where it found one. Free molecules and solids were relaxed in rev-vdW-DF2 too, in cells and meshes of their own, and each method has one cutoff for them and the slab. Atoms count as bonded within 1.22 times the sum of their covalent radii plus 0.1 Å, and hollows of different stacking aren't told apart. Wavenumbers are with the slab held still, so by the reduced mass the stretch of a bond to one of its atoms is too low, by up to about half where that atom is much the lighter.", "search": "The learned potential PET-MAD relaxed 64 starts, which were made by docking it at random sites. It then tried 32 changes to the lowest. Another learned potential relaxed 96 more starts. DFT relaxed 6 of the proposed structures. Its state came from none of those searches' starts, but from a second search or a saddle's descent.", "known_errors": ["Against 9 binding energies of H, O and small molecules on Ru, Rh and Ir, derived from measurements, the mean absolute error was 0.33 eV (29% of the mean size) in rev-vdW-DF2, 0.49 (43%) in r²SCAN+rVV10, 0.33 (29%) in optB88-vdW and 0.29 (25%) in RPBE. In rev-vdW-DF2, all of them were too strong. RPBE's error is mostly that of NH₃ and two alkanes, which it binds too weakly or not at all. In rev-vdW-DF2, 7 differences between them of over 0.2 eV (0.61 on average) were 25% off, and 100% had the right sign. So rev-vdW-DF2 missed our pass mark (0.2 eV and 25%, with differences under 50% off and 85% right in sign). Trends between faces are barely tested. No measured case had a halogen, a precursor or a large ligand, or was on Mo or a compound.", "In all 26 whole reactions that were checked against tabulated enthalpies (of metal halides, carbonyls and RuO₄), all four methods put the way from the gaseous precursor to the film too far uphill, by a mean 1.6 to 1.9 eV a molecule (47% to 57% of the mean size). Their spread doesn't show this error, and how it's shared among the steps is unknown.", "A random 75 early fragments were searched again, about three times as hard and from another seed. In rev-vdW-DF2 that found a state over 0.1 eV lower (3% of a mean formation energy) in 6 of them, by at most 0.8 eV. The larger ones among them had had about 50 to 65 starts on PET-MAD, where later ones have 112."], "first_starts_that_became_something_else_on_PET-MAD": {"Ru(CH3C(C)CHC(CH2)CH3)(EtCp)* + H*": 2, "Ru(cyclo[C(CH2CH3)CH(CHC(CH3)(CHC(CH2)(CH3)))CHCHCH])*": 1, "Ru(CH3C(CH)CC(CH2)CH3)(EtCp)* + H*": 1}, "formation_energy_eV": {"reaction": "Ru(solid) + 14 CH4(g) → Ru(CH3C(CH)CHC(CH2)CH3)(EtCp)* + 18.5 H2(g)", "rev-vdW-DF2": 10.31, "r²SCAN+rVV10": 11.47, "optB88-vdW": 10.4, "RPBE": 15.25, "range": "4.94 eV, 42% of their mean size (1.16 eV without RPBE)", "signs": "agree"}, "in_rev-vdW-DF2": {"bonded": "Ru to 3 Ru; C to 1 Ru (×3); C to 2 Ru (×2); H to 1 Ru", "bonds_to_the_slab_Å": {"Ru1–Ru(s)": [2.48, 2.64, 2.75], "C18–Ru(s)": [2.11], "C20–Ru(s)": [2.23], "C25–Ru(s)": [2.4, 2.46], "H26–Ru(s)": [1.97], "C27–Ru(s)": [2.15], "C28–Ru(s)": [2.24, 2.39]}, "own_bonds_Å": {"C2–C6": 1.52, "Ru1–C9": 2.28, "C6–C9": 1.5, "Ru1–C10": 2.25, "C9–C10": 1.43, "Ru1–C12": 2.22, "C10–C12": 1.43, "Ru1–C14": 2.22, "C12–C14": 1.43, "Ru1–C16": 2.23, "C9–C16": 1.44, "C14–C16": 1.43, "Ru1–C18": 2.16, "C18–C20": 1.48, "C20–C21": 1.52, "C20–C25": 1.45, "C25–H26": 1.14, "C25–C27": 1.47, "C27–C28": 1.46, "C27–C31": 1.51}, "bader_charge_e": -0.46, "bader_charges_e": {"Ru1": 0.41, "C2": 0.02, "C6": 0.06, "C9": -0.07, "C10": -0.11, "C12": -0.09, "C14": -0.09, "C16": -0.11, "C18": -0.33, "C20": -0.09, "C21": 0.03, "C25": -0.18, "C27": -0.07, "C28": -0.24, "C31": 0.04}, "work_function_eV": {"clean": 5.29, "with_it": 4.03}, "d_band_centre_of_the_bonded_atoms_when_clean_eV": -1.46, "largest_move_of_a_slab_atom_Å": 0.09, "wavenumbers_cm-1": "35 40 47 70 79 94 103 119 143 155 160 161 204 211 220 243 254 295 316 320 332 339 340 347 383 420 445 480 528 547 552 560 617 627 695 744 749 797 807 812 823 837 844 878 887 935 965 970 979 991 1004 1004 1029 1040 1043 1045 1052 1079 1107 1159 1188 1206 1212 1225 1243 1274 1298 1335 1340 1341 1350 1351 1358 1366 1379 1400 1409 1416 1424 1430 1440 1451 1457 2455 2569 2877 2880 2893 2902 2909 2913 2948 2973 2980 2990 3003 3013 3036 3107 3128 3139 3150", "poses_and_their_eV_above_it_on_the_structures_mesh": [["Ru to 3 Ru; C to 1 Ru (×3); C to 2 Ru (×2); H to 1 Ru", 0.0], ["Ru to 3 Ru; C to 3 Ru (×2); C to 1 Ru (×3); H to 1 Ru", 0.24], ["Ru to 3 Ru; C to 3 Ru; H to 1 Ru (×2); C to 1 Ru (×4)", 0.43], ["Ru to 3 Ru; C to 1 Ru (×4)", 0.63]], "structure_Å": "Ru1 0.00 0.00 2.09; C2 3.54 -1.11 3.62; H3 3.58 -0.43 4.48; H4 3.55 -0.51 2.70; H5 4.46 -1.72 3.62; C6 2.31 -2.01 3.65; H7 2.35 -2.66 4.55; H8 2.33 -2.70 2.79; C9 0.99 -1.30 3.67; C10 -0.27 -1.88 3.31; H11 -0.40 -2.87 2.87; C12 -1.31 -0.95 3.61; H13 -2.38 -1.10 3.43; C14 -0.71 0.21 4.18; H15 -1.23 1.11 4.51; C16 0.71 0.01 4.20; H17 1.45 0.72 4.56; C18 0.02 2.15 1.94; H19 -0.93 2.53 2.37; C20 1.09 3.12 2.23; C21 0.74 4.24 3.19; H22 1.22 5.19 2.94; H23 -0.35 4.42 3.16; H24 1.02 3.97 4.22; C25 2.46 2.76 1.92; H26 2.59 1.62 1.92; C27 3.72 3.45 2.21; C28 4.96 2.74 1.87; H29 5.87 3.16 2.34; H30 4.94 1.61 2.01; C31 3.85 4.66 3.10; H32 4.87 5.05 3.04; H33 3.18 5.48 2.80; H34 3.63 4.40 4.15; Ru(s) -1.50 -1.06 0.04; Ru(s) 1.27 -1.08 0.04; Ru(s) -0.16 1.34 0.00; Ru(s) 1.22 3.63 0.06; Ru(s) 2.58 1.23 0.00; Ru(s) 3.98 3.66 0.08; Ru(s) 5.31 1.27 0.02"}, "doubts": ["Some of these results are doubtful; see the notes after them."], "notes_on_the_results": {"doubts": ["In DFT 1 of its 6 starts didn't stay whole, and the lowest of those became RuH(CH3C(CH)CHC(CH)CH3)(EtCp)*, so this minimum may be a high and short-lived one, whose energy is no guide to how strongly the face binds it."]}, "run_times": ["a search for a fragment's poses with the learned potential PET-MAD (134 atoms): 803 s on 16 vCPUs (AMD EPYC).", "relaxations with a learned potential, and not DFT (134 atoms): 28 s on one shared H100.", "rev-vdW-DF2 relaxation of a slab, 7 runs (100 to 134 atoms): 82 to 1,203 s each on 16 vCPUs (AMD EPYC).", "rev-vdW-DF2 single point on a slab, with a search for lower electronic states, 3 runs (100 to 134 atoms): 47 to 867 s each on 16 vCPUs (AMD EPYC).", "r²SCAN+rVV10 single point on a slab, with a search for lower electronic states, 2 runs (100 to 134 atoms): 266 to 691 s each on 16 vCPUs (AMD EPYC, Intel Xeon).", "optB88-vdW single point on a slab, with a search for lower electronic states, 2 runs (100 to 134 atoms): 78 to 251 s each on 16 vCPUs (AMD EPYC, Intel Xeon).", "RPBE single point on a slab, with a search for lower electronic states, 2 runs (100 to 134 atoms): 54 to 141 s each on 16 vCPUs (AMD EPYC).", "rev-vdW-DF2 force constants of an adsorbate by finite differences in the DFT code, 6 runs (134 atoms): 1,156 to 3,258 s each on 16 vCPUs (AMD EPYC, Intel Xeon)."]}